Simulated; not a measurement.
{"formula": "PrNi4B", "space_group": "P6/mmm", "property": "surface energy and work function", "of": {"face": "(1 0 -1 1)", "terminations": ["Pr, with Ni at 0.62 Å beneath it as cut", "Ni, with Ni at 0.15 Å and 2 Ni at 0.47 Å beneath it as cut"]}, "method": {"name": "r²SCAN on a slab", "program": "our DFT code", "known_error": "In our r²SCAN tests, work functions were 0.2 eV too low on average and up to 0.7 (37 faces of 16 crystals), and five elements' mean surface energies within 21% of measurement; compounds' are untested."}, "notes": ["The slab has no spin, so any moment that Ni would take up at the face is left out.", "The surface stress is rough: in our test on one face of a metal, it went from 0.8 to 1.9 N/m with the mesh and the thickness.", "The cut breaks 29.0 Pr–Ni (2.90 to 3.24 Å), 24.2 Ni–Ni (2.50 to 2.92 Å), 7.2 Pr–B (2.92 Å), 4.8 Ni–B (2.04 Å) and 2.4 Pr–Pr (3.46 Å) bonds per nm², for the two new faces together.", "The slab's two sides differ, so its energy and stress are their means, and any pair of numbers is in the order of the terminations.", "The slab is bare and stoichiometric. A learned potential (PET-OMat) chose its cut and starting positions, from which r²SCAN relaxed it, with its middle held. A reconstruction may have been missed, and no other thickness was tried.", "The remaining notes are on the crystal's structure and ground state.", "Pr is calculated as trivalent, with its 4f electrons held in the core, so their moment and levels are left out. Its PAW file is pslibrary's, regenerated with an added f projector that was set by agreement with VASP."], "values": {"mean_surface_energy_J_per_m2": 1.91, "work_function_eV": [2.85, 4.49], "mean_tensile_surface_stress_averaged_over_directions_N_per_m": 1.8, "outer_atoms_move_out_from_slab_middle_A": [{"Pr": 0.1}, {"Ni": -0.26}]}, "structure": {"cell": {"a": 5.056, "c": 6.917}, "sites": [["Pr", "1a", 0, 0, 0], ["Pr", "1b", 0, 0, 0.5], ["Ni", "2c", "1/3", "2/3", 0], ["Ni", "6i", 0.5, 0, 0.2938], ["B", "2d", "1/3", "2/3", 0.5]], "relaxed_in": "r²SCAN", "starting_structure": "a calculated one from the Materials Project", "slab": {"atoms": 36, "thickness_A": 11.1, "surface_cell": {"a": 5.06, "b": 8.57, "gamma": 72.8}}}, "ground_state": {"method": "r²SCAN", "program": "our DFT code", "energy_above_hull_meV_per_atom": 0, "magnetic_order_without_4f_moments": "none"}, "notes_on_the_results": {"notes": ["Another cut of this face gives 1.87 J/m²."]}, "run_times": {"this_property": ["The learned potential PET-OMat, first guess at the structure, which DFT may not use (12 atoms): 13 s on 4 vCPUs (Intel Xeon).", "The learned potential PET-OMat, screening and relaxations of candidate slabs, 3 runs (at most 112 atoms): from 63 s (1 face) to 2.7 min (12 faces) on 16 vCPUs (AMD EPYC), summing to 5.3 min.", "Our DFT code, r²SCAN relaxation in a fixed cell, 4 runs (cell with vacuum, 5 steps): from 22 s (24 atoms, 64 k-points) to 2.7 min (36 atoms, 48 k-points) on 16 vCPUs, summing to 6.8 min.", "Our DFT code, r²SCAN single point, 6 runs: from 16 s (24 atoms, 121 k-points, cell with vacuum) to 4.3 min (36 atoms, 88 k-points, cell with vacuum) on 16 vCPUs, summing to 12 min.", "Our DFT code, r²SCAN single point, 2 runs (12 atoms): 28 s (1,210 k-points) and 94 s (1,320 k-points) on 4 vCPUs (Intel Xeon).", "Together these used 6.7 vCPU-hours.", "These runs were for 4 cuts of its faces together."]}}